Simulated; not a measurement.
{"step": "Al(CH2CHCH2)(C2H5)2* → Al(C2H5)2* + CH2CHCH2*", "face": "IrAl(110)", "about": "Part of a network of reactions for the thermal atomic layer deposition of IrAl on itself. The slab was cut from the crystal at rev-vdW-DF2's lattice (a = 3.006 Å), and is 6.5 Å thick, with its lowest 50% of atoms held and Al and Ir outermost. In rev-vdW-DF2 it had the lowest surface energy, by only 1 to 3%, of 8 endings of 5 low-index faces that aren't polar, each in its smallest cell, at chemical potentials midway between those of the film's equilibria with its two neighbouring solids. In rev-vdW-DF2's tests of this slab with Cl, CO and an adatom, a finer k-mesh than the energies' moved an energy of adsorption by up to 0.04 eV (2.2%), a wider cell (where the site was the same) by 0.02 eV (1.0%), and more held layers by 0.08 eV (4.1%), where the percentages are of those energies' mean size.", "method": "Plane-wave PAW DFT in our DFT code. rev-vdW-DF2 made the structures and vibrations, from starts that learned potentials proposed, and r²SCAN+rVV10, optB88-vdW and RPBE are single points on those structures. optB88-vdW is close kin to rev-vdW-DF2, so their agreement shows little, and RPBE has no dispersion, so it binds large fragments too weakly. A star marks what is adsorbed. Each fragment is alone in its cell on a clean face, where a film that grows is crowded and rough. Energies are electronic, with no zero-point energy unless they say so. The slab is Al32Ir32, with its lowest 32 atoms held, in a cell of 1.02 nm² by 25 Å, with a dipole correction. Its k-mesh is 2×2 shifted for structures and 3×3 for energies, which are extrapolated from a Gaussian smearing of 0.2 eV. Each energy had a search for lower electronic states. rev-vdW-DF2's also tested for a magnet, and the other methods have spin only where it found one. Wavenumbers are with the slab held still, so by the reduced mass the stretch of a bond to one of its atoms is too low, by up to about half where that atom is much the lighter. Reactants and products are each at their lowest found, and apart, from runs that aren't among those timed here. Free molecules and solids were relaxed in rev-vdW-DF2 too, in cells and meshes of their own, and each method has one cutoff for them and the slab. Atoms count as bonded within 1.22 times the sum of their covalent radii plus 0.1 Å, and hollows of different stacking aren't told apart.", "search": "The learned potential PET-MAD began 32 scans, and refined the lowest, which it also tried at 24 other places. Another learned potential climbed from 32 copies of the lowest tops. DFT tried 2 of the lowest paths, and a lower one may exist. Moves between sites and conformers are taken to be faster than the step. One calculator jumped between all these structures, which is the likely cause of any warning on its trajectory's energy.", "known_errors": ["Against 15 barriers of small molecules on Ru, Rh, Ir and NiAl, derived from measurements (three are those of functionals that match molecular beams, one of them RPBE), the mean absolute error was 0.41 eV (46% of the mean size) in rev-vdW-DF2, 0.50 (55%) in r²SCAN+rVV10, 0.35 (39%) in optB88-vdW and 0.16 (18%) in RPBE. On average rev-vdW-DF2 put the 7 from the gas 0.56 eV (77%) too low, the 5 splittings on the surface 0.29 eV (31%) too low and the 3 recombinations 0.28 eV (22%) too high. In rev-vdW-DF2, 29 differences between them of over 0.2 eV (0.87 on average) were 58% off, and 86% had the right sign. So rev-vdW-DF2 missed our pass mark (0.2 eV and 25%, with differences under 50% off and 85% right in sign). RPBE met it. Trends between faces are barely tested. No measured case had a halogen, a precursor or a large ligand, or was on Mo or a silicide.", "In all 26 whole reactions that were checked against tabulated enthalpies (of metal halides, carbonyls and RuO₄), all four methods put the way from the gaseous precursor to the film too far uphill, by a mean 1.6 to 1.9 eV a molecule (47% to 57% of the mean size). Their spread doesn't show this error, and how it's shared among the steps is unknown.", "A random 162 steps were searched again on PET-MAD alone, about three times as hard and from another seed. In rev-vdW-DF2 its top was over 0.1 eV lower (about 14% of a typical barrier) in 24, and that much higher in 11. Only 10 of the lower ones were converged saddles that lead to the products, and those were at most 0.5 eV lower.", "As a test of the program alone, VASP made r²SCAN+rVV10 single points on the same structures for 1099 steps of smaller fragments without spin. Its barriers differed from our DFT code's by a mean 0.004 eV (0.6% of their mean size), and by at most 0.03."], "outcome": "The top is a saddle that was converged on DFT's forces, with a negative curvature along its mode. DFT relaxations from its two sides gave the structures before and after it. Those could stop at 0.05 eV/Å, so either may be a shelf and no true minimum.", "top_above_the_reactants_eV": {"rev-vdW-DF2": 0.41, "r²SCAN+rVV10": 0.4, "optB88-vdW": 0.44, "RPBE": 0.45, "range": "0.05 eV, 12% of their mean size (0.04 eV without RPBE)"}, "top_above_the_free_molecule_eV": {"rev-vdW-DF2": -2.52, "r²SCAN+rVV10": -2.99, "optB88-vdW": -2.33, "RPBE": -0.69, "range": "2.30 eV, 108% of their mean size (0.66 eV without RPBE)", "signs": "agree"}, "reaction_energy_eV": {"rev-vdW-DF2": -0.44, "r²SCAN+rVV10": -0.46, "optB88-vdW": -0.39, "RPBE": -0.62, "range": "0.23 eV, 48% of their mean size (0.07 eV without RPBE)", "signs": "agree"}, "rates": {"about": "By transition-state theory, at kT/h over the highest in free energy of the top and the two sides, with no tunnelling, diffusion or count of equivalent paths. Where two fragments meet, a constant is per site, and is to be multiplied by both coverages. The adsorbate's atoms vibrate harmonically on a rigid slab, with imaginary modes and those under 50 cm⁻¹ raised to that, which understates the entropy of what is loosely bound.", "°C": [200, 300, 400], "forward": {"rev-vdW-DF2_zero_point_change_to_the_top_eV": -0.04, "rev-vdW-DF2_prefactor_over_the_top_at_300_°C_per_s": "1.2e+13", "log10_rate_constant_per_s": {"rev-vdW-DF2": [9.1, 9.8, 10.3], "r²SCAN+rVV10": [9.2, 9.9, 10.5], "optB88-vdW": [8.8, 9.6, 10.1], "RPBE": [8.6, 9.5, 10.0], "range": [0.6, 0.4, 0.5], "range_without_RPBE": [0.4, 0.3, 0.4]}}, "backward": {"rev-vdW-DF2_zero_point_change_to_the_top_eV": -0.05, "rev-vdW-DF2_prefactor_over_the_top_at_300_°C_per_s": "2.1e+12", "log10_rate_constant_per_s": {"rev-vdW-DF2": [3.7, 5.2, 6.3], "r²SCAN+rVV10": [3.7, 5.2, 6.3], "optB88-vdW": [4.0, 5.5, 6.5], "RPBE": [1.4, 3.4, 4.7], "range": [2.6, 2.1, 1.8], "range_without_RPBE": [0.3, 0.3, 0.2]}}, "from_the_gas": {"about": "Of an ideal gas that is trapped at every collision, and then either leaves or takes this step, on 15 sites a nm².", "collisions_per_site_and_s_at_10_Pa": [7200.0, 6500.0, 6000.0], "log10_chance_per_collision": {"rev-vdW-DF2": [0.0, 0.0, 0.0], "r²SCAN+rVV10": [0.0, 0.0, 0.0], "optB88-vdW": [0.0, 0.0, 0.0], "RPBE": [-0.4, -1.4, -2.2], "range": [0.4, 1.4, 2.2], "range_without_RPBE": [0.0, 0.0, 0.0]}}}, "in_rev-vdW-DF2": {"apart": {"Al(CH2CHCH2)(C2H5)2*": "Al to 1 Al and 2 Ir; C to 1 Ir (×3); C to 1 Al", "Al(C2H5)2*": "Al to 2 Al and 2 Ir; C to 1 Ir", "CH2CHCH2*": "C to 1 Ir (×3)"}, "along_the_path": {"before": {"eV_against_the_top_on_the_structures_mesh": -0.41, "parting_Al1–C21_Å": 2.13, "bonded": "Al to 1 Al and 2 Ir; C to 1 Ir (×3); C to 1 Al"}, "top": {"eV_against_the_top_on_the_structures_mesh": 0.0, "parting_Al1–C21_Å": 2.96, "bonded": "Al to 2 Al and 2 Ir; C to 1 Ir (×3); C to 1 Al"}, "after": {"eV_against_the_top_on_the_structures_mesh": -0.66, "parting_Al1–C21_Å": 4.09, "bonded": "Al to 2 Al and 2 Ir; C to 1 Ir (×4)"}}, "at_the_top": {"bonds_to_the_slab_Å": {"Al1–Ir(s)": [2.39, 2.58], "Al1–Al(s)": [2.8, 2.96], "C9–Ir(s)": [2.25], "C16–Ir(s)": [2.21], "C19–Ir(s)": [2.21], "C21–Al(s)": [2.14]}, "own_bonds_Å": {"Al1–C2": 1.98, "C2–C5": 1.54, "Al1–C9": 2.42, "C9–C12": 1.53, "C16–C19": 1.43, "C19–C21": 1.49}, "bader_charge_e": 0.27, "bader_charges_e": {"Al1": 2.04, "C2": -0.65, "C5": 0.03, "C9": -0.29, "C12": 0.02, "C16": -0.14, "C19": -0.1, "C21": -0.55}, "work_function_eV": {"clean": 5.22, "with_it": 4.18}, "d_band_centre_of_the_bonded_atoms_when_clean_eV": -1.69, "largest_move_of_a_slab_atom_Å": 0.29, "wavenumbers_cm-1": "142i 51 71 78 85 113 128 143 159 183 206 222 224 265 288 298 307 376 401 442 469 507 587 605 632 799 880 901 909 911 937 953 956 963 979 990 1002 1137 1166 1167 1178 1201 1212 1318 1364 1366 1374 1391 1416 1422 1423 1432 1442 1450 2788 2844 2896 2902 2913 2919 2929 2952 2959 2972 2973 2976 2984 3008 3051", "structure_Å": "Al1 0.00 0.00 1.83; C2 0.20 0.61 3.70; H3 0.21 -0.23 4.41; H4 -0.71 1.19 3.94; C5 1.44 1.50 3.89; H6 2.37 0.95 3.70; H7 1.50 1.91 4.91; H8 1.44 2.35 3.18; C9 -1.38 -1.94 2.24; H10 -0.46 -1.91 2.86; H11 -1.59 -3.02 2.19; C12 -2.53 -1.27 3.00; H13 -3.50 -1.58 2.58; H14 -2.52 -0.17 2.97; H15 -2.52 -1.58 4.06; C16 2.89 -4.34 2.00; H17 3.92 -4.09 2.30; H18 2.55 -5.30 2.38; C19 1.93 -3.28 1.91; H20 0.92 -3.51 2.27; C21 2.32 -1.84 1.94; H22 1.90 -1.26 2.79; H23 3.42 -1.73 2.05; Al(s) -2.01 1.02 -0.08; Al(s) 1.56 -1.43 -0.01; Ir(s) 0.64 1.03 -0.23; Ir(s) -1.13 -1.48 0.04; Ir(s) 2.39 -4.00 -0.13"}}, "notes": ["No barrier was sought between the gas and its adsorbed state."], "run_times": ["a search for a fragment's poses with the learned potential PET-MAD (87 atoms): 677 s on 16 vCPUs (AMD EPYC).", "a search for a step's saddles with the learned potential PET-MAD (87 atoms): 446 s on 16 vCPUs (AMD EPYC).", "rev-vdW-DF2 search for a saddle and its ends in our DFT code, with the learned potential PET-MAD choosing the steps (87 atoms): 569 s on 16 vCPUs (Intel Xeon).", "rev-vdW-DF2 relaxation of a slab in our DFT code (64 atoms): 18 s on 16 vCPUs (AMD EPYC).", "rev-vdW-DF2 single point on a slab in our DFT code, with a search for lower electronic states, 3 runs (64 to 87 atoms): 13 to 518 s each on 16 vCPUs (AMD EPYC, Intel Xeon).", "r²SCAN+rVV10 single point on a slab in our DFT code, with a search for lower electronic states, 2 runs (64 to 87 atoms): 79 to 140 s each on 16 vCPUs (AMD EPYC, Intel Xeon).", "optB88-vdW single point on a slab in our DFT code, with a search for lower electronic states, 2 runs (64 to 87 atoms): 30 to 111 s each on 16 vCPUs (AMD EPYC, Intel Xeon).", "RPBE single point on a slab in our DFT code, with a search for lower electronic states, 2 runs (64 to 87 atoms): 19 to 58 s each on 16 vCPUs (AMD EPYC, Intel Xeon).", "searches for saddles and their ends with a learned potential, and not DFT (87 atoms): 37 s on one shared H100.", "rev-vdW-DF2 force constants of an adsorbate by finite differences in our DFT code, 4 runs (87 atoms): 251 to 1,414 s each on 16 vCPUs (AMD EPYC, Intel Xeon)."]}